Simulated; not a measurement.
{"formula": "HfAgZn11", "space_group": "C2/m", "property": "electric field gradients and quadrupole couplings", "method": {"name": "r²SCAN", "program": "dft", "known_error": "In our tests on 74 crystals, 83 quadrupole couplings of various elements lay typically 10% from the measured ones, and within 25% four times in five, though small ones can be far off."}, "notes": ["The gradients are for atoms at rest. Vzz is the tensor's principal value of largest size. A coupling is the size of eQVzz/h, for the isotope's tabulated quadrupole moment Q (Stone, IAEA, INDC(NDS)-0833, 2021). A site's number counts its element's sites in the structure's order.", "Spin–orbit coupling is left out, which can move the gradients at and beside Hf. In our tests it moved some heavy elements' by next to nothing, and Bi's in Bi₂Se₃ by over half."], "caution": "Some of these results are doubtful; see the notes after them.", "values": {"sites": {"Hf": {"Vzz_1e21_V_per_m2": -1.89, "asymmetry": 0.01, "isotope": "177Hf", "quadrupole_coupling_size_MHz": 154, "highest_NQR_line_MHz": 33.0}, "Ag": {"Vzz_1e21_V_per_m2": 3.65, "asymmetry": 0.63}, "Zn1": {"Vzz_1e21_V_per_m2": 2.2, "asymmetry": 0.88, "Vzz_axis": "along b", "isotope": "67Zn", "quadrupole_coupling_size_MHz": 6.5, "highest_NQR_line_MHz": 1.75}, "Zn2": {"Vzz_1e21_V_per_m2": -1.75, "asymmetry": 0.45, "Vzz_axis": "at 33° to its shortest bond (to Zn)", "isotope": "67Zn", "quadrupole_coupling_size_MHz": 5.17, "highest_NQR_line_MHz": 1.49}, "Zn3": {"Vzz_1e21_V_per_m2": 2.3, "asymmetry": 0.56, "Vzz_axis": "at 84° to its shortest bond (to Zn)", "isotope": "67Zn", "quadrupole_coupling_size_MHz": 6.77, "highest_NQR_line_MHz": 1.93}, "Zn4": {"Vzz_1e21_V_per_m2": 3.78, "asymmetry": 0.76, "Vzz_axis": "along a", "isotope": "67Zn", "quadrupole_coupling_size_MHz": 11.2, "highest_NQR_line_MHz": 3.07}}}, "structure": {"cell": {"a": 5.156, "b": 12.163, "c": 6.678, "beta": 112.84}, "sites": [["Hf", "2a", 0, 0, 0], ["Ag", "2d", 0, 0.5, 0.5], ["Zn", "2c", 0, 0, 0.5], ["Zn", "4e", 0.25, 0.25, 0], ["Zn", "8j", 0.1118, 0.3936, 0.2083], ["Zn", "8j", 0.1684, 0.1774, 0.3479]], "relaxed_in": "r²SCAN", "starting_structure": "a calculated one from the Alexandria database"}, "ground_state": {"method": "r²SCAN", "program": "dft", "energy_above_hull_meV_per_atom": 31, "magnetic_order": "none"}, "notes_on_the_results": {"notes": ["At Zn2, a coarser mesh of k-points changes the gradient by 5%.", "At Hf and Ag, a coarser mesh of k-points may change the gradient by up to a quarter, or by 0.04 × 10²¹ V/m² where it is small.", "Where the asymmetry is near 1, Vzz's sign and axis say little."]}, "run_times": {"this_property": ["r²SCAN single point with electric field gradients, 2 runs (13 atoms): 15 s (450 k-points) and 19 s (1,120 k-points) on 16 vCPUs."]}}